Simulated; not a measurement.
{"formula": "KMnCmWO6", "space_group": "P2_1", "property": "effective masses", "method": {"name": "r²SCAN+U without spin–orbit coupling or phonons, as the bare bands' conductivity masses, averaged over each edge's carriers at 300 K", "program": "The DFT code and BoltzTraP2 26.3.1"}, "notes": ["A carrier's mass is the harmonic mean over directions.", "The distance to the next band is the least at one k-point, among the states within 0.1 eV of the edge.", "The moments are held in their order, which a real crystal may have lost at 300 K. Another order, even of nearly the same energy, can halve or double a heavy mass.", "Values are capped at 50 mₑ. A heavier mass is only rough, and the interpolation's noise can make it far too light.", "These masses can depend strongly on the U, and with the same U two codes differed by a quarter in one of our tests. Real carriers in such a crystal may hop as small polarons, which are left out.", "In reality an actinide's 5f bands are much changed by spin–orbit coupling and by correlation, which are left out, so the figures for any edge that is made of them are only a rough guide.", "The remaining notes are on the crystal's structure and ground state.", "Nearly all the compounds of Cm from which the hull is built are copies of like elements' compounds, so a missing competing phase is likelier than usual.", "In our tests on oxides, the gap in r²SCAN with a U missed measured ones by 0.5 eV on average, and was about as often too wide as too narrow.", "r²SCAN+U can choose the wrong magnetic order, or give one to a crystal that really has none."], "caution": "Some of these results are doubtful; see the notes after them.", "values": {"electron_mass_mₑ": 1.6, "electron_masses_by_direction_mₑ": {"along b": 0.95, "along a": 1.3, "along c": "over 50"}, "electron_density_of_states_mass_mₑ": 2.0, "effective_density_of_conduction_states_at_300_K_per_cm3": 6.9e+19, "distance_to_the_next_conduction_band_of_its_spin_eV": 0.15, "hole_mass_mₑ": 3.1, "hole_masses_by_direction_mₑ": {"along b": 2.0, "along a": 2.1, "along c": "over 50"}, "hole_density_of_states_mass_mₑ": 6.8, "effective_density_of_valence_states_at_300_K_per_cm3": 4.5e+20, "distance_to_the_next_valence_band_of_its_spin_eV": 0.0}, "structure": {"cell": {"a": 5.575, "b": 5.656, "c": 8.168, "beta": 90.56}, "sites": [["K", "2a", 0.2457, 0, 0.002], ["Mn", "2a", 0.2537, 0.5261, 0.7548], ["Cm", "2a", 0.2547, 0.0688, 0.5007], ["W", "2a", 0.2378, 0.5171, 0.248], ["O", "2a", 0.0356, 0.2057, 0.7559], ["O", "2a", 0.0621, 0.231, 0.2413], ["O", "2a", 0.1641, 0.4887, 0.4954], ["O", "2a", 0.2903, 0.523, 0.0267], ["O", "2a", 0.4463, 0.7807, 0.3097], ["O", "2a", 0.4828, 0.8146, 0.689]], "relaxed_in": "r²SCAN+U (U = 1.7 eV on Mn and 3 eV on W)", "starting_structure": "a guess, made by putting other elements into another crystal's structure, with its cell estimated from like compounds, by learned potentials and a fit to DFT's volumes"}, "ground_state": {"method": "r²SCAN+U", "program": "dft", "energy_above_hull_meV_per_atom": 0, "magnetic_order": "antiferromagnetic"}, "notes_on_the_results": {"notes": ["Electrons: 0.95 mₑ along b, 1.26 along a and over 11000 along c, with a harmonic mean of 1.63. Their density-of-states mass, with all bands and valleys, is 1.96 mₑ. At the edge's own wavevector, the next band of its spin lies 0.17 eV higher. Among the states within 0.1 eV of the edge, that vertical distance falls to about 0.15 eV.", "Holes: 2.05 mₑ along b, 2.09 along a and 540 along c, with a harmonic mean of 3.10. Their density-of-states mass, with all bands and valleys, is 6.82 mₑ. At the edge's own wavevector, the next band of its spin lies 0.03 eV lower. Among the states within 0.1 eV of the edge, that vertical distance falls to zero.", "The magnetic cell is twice as large as the crystal's primitive cell. That folds the bands, so the next band can be the same one, brought from another wavevector."], "on_the_method": {"known_error": "We have no test on magnets or on bands as narrow as its holes', whose masses depend strongly on the functional and the U, and whose real carriers often hop as small polarons."}}, "run_times": {"this_property": ["r²SCAN+U single point with band energies, 8 runs (40 atoms, 84 k-points, spin-polarised): from 2.8 min (bands at 2 k-points) to 24 min (bands at 260 k-points) on 16 vCPUs (Intel Xeon), summing to 1.7 h.", "BoltzTraP2, band interpolation and Boltzmann transport (40 atoms, 20 bands, 519 irreducible k-points): 8 s on 4 vCPUs (AMD EPYC).", "Together these used 27 vCPU-hours."]}}